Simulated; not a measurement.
{"formula": "ZrCoNiSn", "space_group": "F-43m", "property": "plasma frequency and Fermi velocity", "method": {"name": "r²SCAN", "program": "The DFT code and BoltzTraP2 26.3.1", "known_error": "In our tests on 28 metals, its plasma frequencies missed the measured ones by 13% in the median and were mostly too high, most of all in the magnets Fe and FeSn, at 1.7 and 2.6 times the measured."}, "notes": ["BoltzTraP2 interpolated the bands from 1248 irreducible k-points. The sums over the Fermi surface are at 300 K, without spin–orbit coupling, averaged over magnetic domains. The plasma frequency is Drude's, unscreened. All electrons are taken to have one mean free path λ, which isn't calculated. Correlations that make electrons heavier are left out.", "These are the figures of the magnetic order that is given, and can change much with that order.", "The remaining notes are on the crystal's structure and ground state.", "r²SCAN puts the magnetic metals Cr, Fe and Co too low in energy beside many of their compounds, so one that has been made can seem unstable, most of all where that element is among its competing phases.", "r²SCAN can give a metal moments that are too large, or that the real one lacks, and can choose the wrong order."], "caution": "The crystal's structure or ground state is in some doubt; see the notes after the results.", "values": {"plasma_frequency_eV": 1.87, "rms_fermi_velocity_1e5_m_per_s": 2.36, "resistivity_times_mean_free_path_1e-16_ohm_m2": 37.6}, "structure": {"cell": {"a": 6.287}, "sites": [["Zr", "4a", 0, 0, 0], ["Co", "4c", 0.25, 0.25, 0.25], ["Ni", "4d", 0.75, 0.75, 0.75], ["Sn", "4b", 0.5, 0.5, 0.5]], "relaxed_in": "r²SCAN", "starting_structure": "a calculated one from the Open Quantum Materials Database"}, "ground_state": {"method": "r²SCAN", "program": "dft", "energy_above_hull_meV_per_atom": 165, "magnetic_order": "antiferromagnetic"}, "notes_on_the_results": {"notes": ["On their own k-mesh, these sums have 0.37 states per eV and atom at the Fermi level.", "The remaining notes are on the crystal's structure and ground state.", "In its magnetic order, a distortion strains the crystal by up to 0.3% and shifts atoms by up to 0.02 Å, which is averaged out in the structure that is given."]}, "run_times": {"this_property": ["r²SCAN single point with band energies, 8 runs (8 atoms, 864 k-points, spin-polarised): from 17 s (bands at 88 k-points) to 81 s (bands at 320 k-points) on 16 vCPUs, summing to 6.5 min.", "BoltzTraP2, band interpolation and Boltzmann transport, 4 runs (8 atoms, 6 bands): from 4 s (88 irreducible k-points) to 11 s (1,248 irreducible k-points) on 4 vCPUs (AMD EPYC), summing to 26 s.", "Together these used 1.8 vCPU-hours."]}}